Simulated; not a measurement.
{"material": "amorphous Fe₆₈B₂₅Sc₇", "nominal_atomic_percent": {"B": 25.0, "Fe": 68.0, "Sc": 7.0}, "how_its_cells_were_made": "The learned potential PET-OMat-S 1.0 cooled 4 melts of about 100 atoms (starting temperature 2400 to 2600 K) at 67 to 72 K/ps, with its pressure corrected to DFT's, to 45% of their starting temperature, and then to 300 K in a few ps. VASP, in r²SCAN at one k-point, with collinear spin from a ferromagnetic start, then relaxed each glass's atoms and volume at 0 K. So fast a quench leaves more disorder than a real glass has, and the composition may really crystallise or unmix.", "cell": "Number 1 of 4. One cell's values scatter about the glass's.", "atoms_in_the_cell": {"B": 25, "Fe": 68, "Sc": 7}, "structure": {"method": "A learned potential's quench, relaxed in r²SCAN by VASP.", "cubic_cell_side_angstrom": 10.282, "positions_angstrom": {"B": [[6.46, 6.45, 0.15], [1.0, 1.43, 9.23], [6.94, 4.48, 3.91], [5.33, 2.86, 6.44], [8.84, 0.28, 5.88], [7.95, 5.49, 0.32], [3.9, 6.68, 5.47], [0.85, 4.86, 3.31], [7.68, 9.02, 9.08], [4.79, 2.63, 1.31], [1.58, 10.15, 5.61], [5.73, 7.1, 5.59], [7.86, 2.81, 3.99], [2.26, 3.83, 6.16], [8.67, 6.66, 3.53], [2.49, 7.59, 10.2], [3.04, 0.43, 2.11], [0.95, 8.76, 4.32], [3.62, 7.12, 8.99], [0.21, 0.83, 6.18], [8.12, 1.46, 0.81], [8.08, 7.81, 2.39], [2.2, 4.28, 0.6], [1.29, 4.43, 7.62], [4.61, 7.96, 2.84]], "Fe": [[9.11, 4.51, 3.8], [0.96, 3.43, 9.41], [5.94, 2.78, 4.49], [5.09, 10.02, 2.7], [7.52, 0.55, 4.32], [2.81, 5.78, 7.03], [7.49, 6.22, 5.07], [4.57, 7.58, 7.25], [2.98, 1.48, 8.85], [6.4, 2.22, 10.23], [0.4, 3.84, 1.55], [9.54, 8.48, 8.51], [2.9, 4.17, 2.55], [6.49, 1.65, 2.33], [9.88, 5.62, 9.6], [3.94, 3.46, 9.98], [6.14, 8.11, 1.48], [9.25, 9.81, 0.29], [5.41, 5.14, 6.29], [10.17, 0.21, 4.22], [2.16, 7.94, 5.85], [9.33, 2.36, 5.45], [2.3, 2.14, 1.06], [7.04, 5.94, 2.29], [8.89, 8.53, 4.47], [0.33, 6.69, 4.14], [10.2, 9.04, 6.34], [10.14, 1.73, 0.63], [7.19, 1.71, 6.36], [6.58, 8.22, 3.87], [0.49, 7.66, 0.1], [3.94, 3.74, 4.95], [9.47, 5.93, 1.74], [8.07, 9.89, 2.28], [1.76, 7.94, 8.21], [5.33, 4.07, 2.59], [3.21, 1.68, 6.08], [5.75, 8.07, 9.33], [9.18, 1.82, 2.78], [9.35, 3.88, 7.62], [6.68, 10.13, 0.26], [1.48, 9.87, 10.13], [1.59, 6.15, 1.6], [6.48, 3.45, 8.14], [3.16, 8.75, 1.49], [1.41, 0.01, 7.72], [3.66, 9.25, 9.32], [8.57, 3.56, 9.86], [4.89, 5.53, 8.76], [2.67, 7.57, 3.51], [6.17, 4.44, 0.23], [0.98, 0.15, 2.17], [10.17, 8.32, 2.34], [2.38, 5.43, 4.6], [4.36, 0.78, 0.57], [1.13, 2.38, 7.19], [0.41, 4.41, 5.57], [8.23, 7.64, 0.3], [3.74, 3.57, 7.62], [5.16, 0.61, 5.12], [3.48, 9.7, 6.78], [5.02, 6.08, 3.82], [3.97, 1.94, 3.13], [2.78, 10.03, 4.03], [2.16, 5.6, 9.31], [7.92, 3.63, 1.83], [7.59, 4.03, 5.95], [4.51, 8.59, 4.88]], "Sc": [[5.4, 0.84, 8.11], [1.38, 2.44, 4.07], [10.15, 6.45, 6.86], [4.2, 6.17, 1.08], [7.1, 8.97, 6.59], [8.91, 1.05, 8.33], [7.4, 6.11, 8.14]]}}, "density": {"method": "The volume that VASP's r²SCAN gave after the learned potential's quench.", "known_error": "Against 31 measured amorphous metals it was 3% high on average, and its root-mean-square error in a change was 9%.", "g_per_cm3": 6.69}}